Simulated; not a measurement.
{"formula": "Pd12PtSb3", "space_group": "P4/mmm", "property": "electric field gradients and quadrupole couplings", "method": {"name": "r²SCAN", "program": "our DFT code", "known_error": "These runs use's own PAW data, which differ from the ground state's."}, "notes": ["The gradients are for atoms at rest. Vzz is the tensor's principal value of largest size. A coupling is the size of eQVzz/h, for the isotope's tabulated quadrupole moment Q (Stone, IAEA, INDC(NDS)-0833, 2021). A site's number counts its element's sites in the structure's order.", "Spin–orbit coupling is left out, which can move the gradients at and beside Pt and Sb. In our tests it moved some heavy elements' by next to nothing, and Bi's in Bi₂Se₃ by over half.", "We haven't compared a gradient at Pt with measurement, so the known error doesn't cover it."], "caution": "Some of these results are doubtful; see the notes after them.", "structure": {"cell": {"a": 3.99, "c": 16.019}, "sites": [["Pd", "1a", 0, 0, 0], ["Pd", "1b", 0, 0, 0.5], ["Pd", "2g", 0, 0, 0.2527], ["Pd", "4i", 0, 0.5, 0.1227], ["Pd", "4i", 0, 0.5, 0.3754], ["Pt", "1c", 0.5, 0.5, 0], ["Sb", "1d", 0.5, 0.5, 0.5], ["Sb", "2h", 0.5, 0.5, 0.2373]], "relaxed_in": "r²SCAN", "starting_structure": "a calculated one from the Alexandria database"}, "values": {"sites": {"Pd1": {"Vzz_1e21_V_per_m2": -1.95, "asymmetry": 0.0, "isotope": "105Pd", "quadrupole_coupling_size_MHz": 31.1, "highest_NQR_line_MHz": 9.34}, "Pd2": {"Vzz_1e21_V_per_m2": -9.76, "asymmetry": 0.0, "isotope": "105Pd", "quadrupole_coupling_size_MHz": 156, "highest_NQR_line_MHz": 46.7}, "Pd3": {"Vzz_1e21_V_per_m2": -9.92, "asymmetry": 0.0, "isotope": "105Pd", "quadrupole_coupling_size_MHz": 158, "highest_NQR_line_MHz": 47.5}, "Pd4": {"Vzz_1e21_V_per_m2": -4.29, "asymmetry": 0.23, "isotope": "105Pd", "quadrupole_coupling_size_MHz": 68.4, "highest_NQR_line_MHz": 20.3}, "Pd5": {"Vzz_1e21_V_per_m2": -9.02, "asymmetry": 0.04, "isotope": "105Pd", "quadrupole_coupling_size_MHz": 144, "highest_NQR_line_MHz": 43.2}, "Pt": {"Vzz_1e21_V_per_m2": -9.65, "asymmetry": 0.0, "Vzz_axis": "along c"}, "Sb1": {"Vzz_1e21_V_per_m2": null}, "Sb2": {"Vzz_1e21_V_per_m2": -3.84, "asymmetry": 0.0, "isotope": "121Sb", "quadrupole_coupling_size_MHz": 50.5, "highest_NQR_line_MHz": 15.1}}}, "ground_state": {"method": "r²SCAN", "program": "our DFT code", "energy_above_hull_meV_per_atom": 34, "magnetic_order": "none"}, "notes_on_the_results": {"notes": ["In 10²¹ V/m², Vzz comes out as −0.08 (asymmetry 0.00) at Sb1. That isn't given as a value, since it changes much with the k-points.", "At Pt, a coarser mesh of k-points changes the gradient by 8%.", "By Löwdin's projections in our DFT code, Pt's d orbitals hold 9.09 electrons, and dxy + dx²−y² − (dxz + dyz)/2 − dz² is −0.15, with z along the axis of Vzz. These counts move charge from anions to cations, so they compare only between sites with like neighbours, and to about 0.03 electron. A positive imbalance makes Vzz more positive, but uneven p orbitals, which aren't counted, often outweigh it.", "The gradient at Pd1, Pd2, Pd3, Pd4, Pd5 and Pt is what is left of large parts that cancel. In our repeats of gradients over 0.3 × 10²¹ V/m² that passed our other checks, our DFT code's and VASP's sizes differed by over a quarter at 3 of 36 sites of Pd.", "At Pd1, Pd2, Pd3, Pd4, Pd5 and Sb2, a coarser mesh of k-points may change the gradient by up to a quarter, or by 0.04 × 10²¹ V/m² where it is small."]}, "run_times": {"this_property": ["Our DFT code, r²SCAN single point with electric field gradients (16 atoms, 726 k-points): 2.5 min on 4 vCPUs (Intel Xeon).", "Our DFT code, r²SCAN single point with electric field gradients on a coarser k-mesh as a check (16 atoms, 324 k-points): 66 s on 4 vCPUs (Intel Xeon).", "Our DFT code, r²SCAN single point (16 atoms, 864 k-points): 66 s on 16 vCPUs (Intel Xeon).", "Together these used 32 vCPU-minutes."]}}